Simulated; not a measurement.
{"formula": "TaRh2Pt4", "space_group": "C2/m", "property": "electric field gradients and quadrupole couplings", "method": {"name": "r²SCAN", "program": "dft", "known_error": "These runs use's own PAW data, which differ from the ground state's."}, "notes": ["The gradients are for atoms at rest. Vzz is the tensor's principal value of largest size. A coupling is the size of eQVzz/h, for the isotope's tabulated quadrupole moment Q (Stone, IAEA, INDC(NDS)-0833, 2021). A site's number counts its element's sites in the structure's order.", "Spin–orbit coupling is left out, which can move the gradients at and beside Ta and Pt. In our tests it moved some heavy elements' by next to nothing, and Bi's in Bi₂Se₃ by over half."], "caution": "Some of these results are doubtful; see the notes after them.", "structure": {"cell": {"a": 8.732, "b": 3.912, "c": 6.246, "beta": 98.78}, "sites": [["Ta", "2a", 0, 0, 0], ["Rh", "4i", 0.2879, 0, 0.8675], ["Pt", "4i", 0.147, 0, 0.4197], ["Pt", "4i", 0.4328, 0, 0.2829]], "relaxed_in": "r²SCAN", "starting_structure": "a calculated one from the Alexandria database"}, "values": {"sites": {"Ta": {"Vzz_1e21_V_per_m2": 2.15, "asymmetry": 0.6, "isotope": "181Ta", "quadrupole_coupling_size_MHz": 165, "highest_NQR_line_MHz": 34.1}, "Rh": {"Vzz_1e21_V_per_m2": -2.37, "asymmetry": 0.15}, "Pt1": {"Vzz_1e21_V_per_m2": 3.63, "asymmetry": 0.78, "Vzz_axis": "at 16° to its shortest bond (to Ta)"}, "Pt2": {"Vzz_1e21_V_per_m2": -4.41, "asymmetry": 0.27, "Vzz_axis": "at 35° to its shortest bond (to Rh)"}}}, "ground_state": {"method": "r²SCAN", "program": "dft", "energy_above_hull_meV_per_atom": 58, "magnetic_order": "none"}, "notes_on_the_results": {"notes": ["By Löwdin's projections in the DFT code, Pt1's d orbitals hold 8.93 electrons, and dxy + dx²−y² − (dxz + dyz)/2 − dz² is +0.01, with z along the axis of Vzz; Pt2's d orbitals hold 8.92 electrons, and dxy + dx²−y² − (dxz + dyz)/2 − dz² is 0.00, with z along the axis of Vzz. These counts move charge from anions to cations, so they compare only between sites with like neighbours, and to about 0.03 electron. A positive imbalance makes Vzz more positive, but uneven p orbitals, which aren't counted, often outweigh it.", "The gradient at Pt1 and Pt2 is what is left of large parts that cancel.", "At Ta and Rh, a coarser mesh of k-points may change the gradient by up to a quarter, or by 0.04 × 10²¹ V/m² where it is small.", "We haven't compared a gradient at Pt1 and Pt2 with measurement, so the known error doesn't cover it."]}, "run_times": {"this_property": ["r²SCAN single point with electric field gradients (7 atoms, 4,032 k-points): 73 s on 16 vCPUs (Intel Xeon).", "r²SCAN single point with electric field gradients on a coarser k-mesh as a check (7 atoms, 1,920 k-points): 2.6 min on 4 vCPUs (Intel Xeon).", "r²SCAN single point (7 atoms, 864 k-points): 16 s on 16 vCPUs (AMD EPYC).", "Together these used 34 vCPU-minutes."]}}